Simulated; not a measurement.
{"formula": "NbO2F", "space_group": "P2_12_12_1", "property": "refractive index and optical absorption", "method": {"name": "r²SCAN by independent particles, moved to HSE06's gap, without excitons, local fields, phonons or spin–orbit coupling", "program": "dft", "known_error": "In our tests on 54 crystals with direct gaps over 1.2 eV, it missed the refractive index measured below the gap by 3% on average, while Abbe numbers were about a quarter too high, and absorption near the edge was often only half the measured."}, "notes": ["The onsets share the error of HSE06's gap. In our tests on 35 oxides of early transition metals to which it gave over 4 eV, HSE06's gap was always wider than the measured one, mostly an edge of absorption, by 1.0 eV on average.", "Coordinates of k are in the reciprocal axes of the conventional cell.", "The remaining notes are on the crystal's structure and ground state.", "In a wide-gap oxide of Ti, V, Nb, Ta, Mo or W, the gap in r²SCAN is typically 0 to 15% below the measured edge of absorption, by our tests."], "caution": "The crystal's structure or ground state is in some doubt; see the notes after the results.", "values": {"refractive_index_at_long_wavelengths": 2.08, "electronic_permittivity": 4.31, "refractive_index_at_589_nm": 2.14, "refractive_index_at_589_nm_by_polarisation": {"along a": 2.15, "along b": 2.1, "along c": 2.18}, "birefringence_at_long_wavelengths": 0.072, "birefringence_at_589_nm": 0.082, "abbe_number": 22, "onset_of_direct_absorption_at_1_per_μm_eV": 4.47, "onset_above_band_gap_eV": 0.1, "onset_of_direct_absorption_at_10_per_μm_eV": 4.53, "direct_absorption_at_589_nm_per_μm": 0, "efficiency_of_an_ideal_solar_cell_0.5_μm_thick_by_direct_absorption_percent": 0.0}, "structure": {"cell": {"a": 4.714, "b": 4.986, "c": 8.808}, "sites": [["Nb", "4a", 0.2104, 0.2657, 0.1528], ["O", "4a", 0.0021, 0.6192, 0.5022], ["O", "4a", -0.0058, 0.5667, 0.1851], ["F", "4a", 0.0021, 0.0509, 0.6903]], "relaxed_in": "r²SCAN", "starting_structure": "a calculated one from the Materials Project"}, "ground_state": {"method": "r²SCAN", "program": "dft", "energy_above_hull_meV_per_atom": 47, "magnetic_order": "none"}, "notes_on_the_results": {"notes": ["Every transition is moved up by 1.01 eV, which makes the least direct gap 4.46 eV, as in HSE06. The band gap in HSE06 is 4.37 eV, and without phonons nothing is absorbed between the two.", "The transition across r²SCAN's least direct gap, at a point near k = (0, 0, 0.33), is weak: its Kane energy 2|p|²/m is 0.06 eV, as a mean over polarisations (0.00 along a, 0.00 along b and 0.17 along c). The first transition at that point whose mean Kane energy is 1 eV or more lies 0.99 eV higher. But absorption is strong just above that gap, so the transition across the least direct gap doesn't describe the edge.", "The polarisations' onsets lie close together: their spread, from where one reaches 1 per μm to where all do, is 0.03 eV.", "Up to 11 eV, the mean ε₂, smoothed by 0.1 eV, has a peak of 5.9 at 6.3 eV.", "The remaining notes are on the crystal's structure and ground state.", "The crystal's relaxation moved far from the starting structure.", "The crystal lies 47 meV per atom above another structure of this formula, one from our own calculations in space group P3_121."]}, "run_times": {"this_property": ["HSE06 single point with band energies (16 atoms, 32 k-points, bands at 5 k-points): 25 s on 16 vCPUs (Intel Xeon).", "r²SCAN single point with independent-particle optics (16 atoms, 72 k-points, 130 bands, k·p interpolation between the k-points): 74 s on 4 vCPUs (Intel Xeon).", "r²SCAN single point with independent-particle optics (16 atoms, 72 k-points, 1 k-point for the optics, 45 empty bands): 36 s on 4 vCPUs (Intel Xeon).", "Together these used 14 vCPU-minutes."]}}